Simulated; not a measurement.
{"formula": "Na5Pr4Si4O16F", "space_group": "I-4", "property": "point defect", "of": {"defect": "Pr vacancy"}, "method": {"name": "r²SCAN supercell at one k-point, searched from several starting structures in PBEsol, corrected for its size, and set against HSE06's band edges", "program": "VASP 6.6.1, with our DFT code for the band edges and the permittivity, and pydefect 0.10.1 for the correction"}, "notes": ["Charges from +3 to −3 were calculated, in a supercell of 90 atoms whose images lie 11.8 Å apart. There, at one mean-value k-point, away from Γ, VASP relaxed 70 defect structures with PBEsol, and then, with r²SCAN, the best at each charge that the defect held. A relaxation stops, often at its first step in the second functional, once it is predicted to gain under 4 meV more in the first or 8 meV in the second, and that gain is counted. One that runs out of steps may have up to 50 meV left. The size correction (after Kumagai and Oba) uses a static permittivity of 10.5 to 16.8 by axis.", "Only the nearest neighbours are listed, so longer bonds may be left out.", "The remaining notes are on the crystal's structure and ground state.", "Pr is calculated as trivalent, with its 4f electrons held in the core, so their moment and levels are left out. Its PAW file is pslibrary's, regenerated with an added f projector that was set by agreement with VASP.", "Pr's filled 4f level can really lie above the anions' bands, and narrow the gap greatly.", "The gap in r²SCAN is usually too narrow, unless a real 4f level lies inside it."], "caution": "Some of these results are doubtful; see the notes after them.", "structure": {"cell": {"a": 12.019, "c": 5.495}, "sites": [["Na", "2a", 0, 0, 0], ["Na", "8g", 0.0885, 0.3947, 0.4839], ["Pr", "8g", 0.1177, 0.8155, 0.48], ["Si", "8g", 0.1008, 0.2478, 0.991], ["O", "8g", 0.0371, 0.2183, 0.7378], ["O", "8g", 0.0452, 0.1832, 0.22], ["O", "8g", 0.1052, 0.3825, 0.0333], ["O", "8g", 0.2018, 0.7715, 0.0493], ["F", "2b", 0, 0, 0.5]], "relaxed_in": "r²SCAN", "starting_structure": "a calculated one from the Materials Project"}, "values": {"stable_charges": null, "transition_levels": null, "formation_energy_with_fermi_level_at_valence_band_top_eV": null, "formation_energy_with_fermi_level_in_mid_gap_eV": null}, "ground_state": {"method": "r²SCAN", "program": "our DFT code", "energy_above_hull_meV_per_atom": 0, "magnetic_order_without_4f_moments": "none"}, "notes_on_the_results": {"notes": ["The band edges are HSE06's, by our DFT code, 6.2 eV apart. Aligned by the mean electrostatic potential, HSE06's valence-band top lies 0.78 eV below r²SCAN's, and its conduction-band bottom 0.15 eV above r²SCAN's, whose gap is 5.30 eV with the supercell's settings. The 4f electrons of Pr are held in the core, so any band edge, level or trapping that they would bring is left out. Unless it is said below, a deep level stays put while those edges move, so its depth changes by that edge's shift.", "The defect's levels aren't settled, since at a charge of +1 and 0 the whole cell rearranged. Started from the same rearrangement, the perfect supercell gains nothing that matters in PBEsol, so the rearrangement is the defect's own, and reaches too far for this cell.", "The study goes on without counting those runs of the defect, so none of the numbers below is settled. As the Fermi level rises through the gap, the defect's charge goes from +1 to −1, then −2, then −3. (+1/−1) isn't settled: at a charge of 0, a state that holds its hole may be missing. Whatever that state's energy, the charges +1 and −1 cross 0.56 eV above the valence-band top and 5.68 eV below the conduction-band bottom, so the acceptor level is at least that deep. The charge of +1 may not be stable at all, since the state at a charge of 0 may lie lower. (−1/−2) isn't settled: it comes out 1.28 eV above the valence-band top and 4.96 eV below the conduction-band bottom, but would move towards the trapped hole's level by as much as that one is too deep. The crossing (−1/−3) doesn't depend on that, and lies 1.95 eV above the valence-band top. (−2/−3) lies 2.61 eV above the valence-band top and 3.63 eV below the conduction-band bottom: its hole traps itself on a single O (one with 1 Na, 1 Pr and 1 Si neighbours). That comes from the closed shell's own orbital, counted from the band edge, which avoids the self-interaction that spreads such a carrier. This level moves with that edge, so HSE06's shift is no part of its depth.", "At a charge of −3, its 7 nearest O (at first 2.37 to 2.63 Å away) move about 0.2 Å outwards, and its nearest F (at first 2.63 Å away) moves about 0.15 Å outwards. At a charge of −1, one O atom nearby moves 1.1 Å, and then has 1 O at 1.52 Å and 1 Si at 1.79 Å, while 2 other O atoms move 0.6 Å. At a charge of +1, one O atom nearby moves 1.5 Å towards the site, and then has 1 O at 1.34 Å, while one other O atom moves 0.8 Å towards the site. At a charge of −2 the defect has the trapped hole. 82% of its orbital is on one O, with 7% on another O nearby. The first O's bond to Si, of 1.62 Å, lengthens by 0.08 Å, its bond to Na, of 2.22 Å, lengthens by 0.18 Å, and its bond to Pr, of 2.49 Å, lengthens by 0.34 Å. The O moves 0.26 Å relative to those neighbours.", "Formation energy, not settled: 2.00 eV with the Fermi level in mid-gap (6.34 eV at the valence-band top and −7.36 eV at the conduction-band bottom), under the conditions of growth that favour the defect most, with a chemical potential, counted from the element at 0 K, of −7.93 eV for Pr, in equilibrium with O₂ gas at 1000 K and 1 bar, solid NaF from the Materials Project, solid Na₂SiO₃ from the Materials Project and solid NaPr₉Si₆O₂₆ (structure by analogy). Under the conditions that favour it least, it costs 6.65 eV more. Where the energy is below zero, the defect would form until it had moved the Fermi level. The competing phases have Pr only as trivalent, so a real phase with another valence could raise the defect's least cost.", "At a charge of −2 the defect can capture an electron from the conduction-band bottom, which frees 3.63 eV. Its luminescence isn't settled, since its levels aren't, so these numbers are only for information. The atoms then move, by 3.7 amu^½ Å in mass-weighted distance, and give 1.37 eV to phonons, so the emission peaks at 2.25 eV. Of that relaxation, 0.45 eV is the correction for the cell's size, mostly for the ions' polarisation beyond it. The motion and its forces are only those within the cell. By the forces that set off that motion, the phonons' mean energy is 68 meV, and so the Huang–Rhys factor is 20. That makes the band 0.72 eV wide at half its height in the cold, and 0.77 eV at 300 K. The two states' parabolas cross 0.92 eV up, which is the classical barrier to capture without light. Any error in HSE06's gap passes into these energies.", "At a charge of +3, +1, 0 and −1 at least one starting structure didn't settle, or rearranged the whole cell, and is left out. At a charge of −1 or above, the vacancy's holes can bond the anions around it in many ways. So further starting structures brought those anions together, or moved one towards the empty site. The most promising new structures, if any, were also relaxed in r²SCAN, and count where it finds them clearly lower. A still lower one isn't ruled out. A real Pr ion may take a hole itself, and turn tetravalent, so a state or level that has holes on other atoms may not be real.", "These further numbers aren't settled. A state at a charge of +2 isn't counted, since this method can't put a further, loosely held hole on the same footing as the trapped first one. States at a charge of +1 and 0 aren't counted, since the whole cell rearranged. If they are counted, then by r²SCAN's own states, at +3, +2, +1, 0, −1, −2 and −3, without the trapped one, (+2/+1) lies 0.17 eV above the valence-band top, (+1/0) lies 0.98 eV above the valence-band top and (0/−1) lies 1.15 eV above the valence-band top."], "on_the_method": {"known_error": "This sort of defect wasn't checked systematically, but donors' levels deeper than 0.1 eV were 0.4 eV from measured ones on average, and anion vacancies' 0.6 eV; formation energies were 0.5 eV off for Schottky and Frenkel pairs, nearly all in halides, and a like calculation of neutral oxygen vacancies was 0.8 eV off."}}, "run_times": {"this_property": ["Our DFT code, r²SCAN single point (30 atoms, 24 k-points): 25 s on 4 vCPUs (Intel Xeon).", "Our DFT code, HSE06 single point with band energies (30 atoms, 24 k-points, bands at 1 k-point): 79 s on 16 vCPUs (AMD EPYC).", "Our DFT code, r²SCAN single point with band energies (30 atoms, 81 k-points, bands at 4 k-points): 14 s on 16 vCPUs (Intel Xeon).", "Our DFT code, r²SCAN DFPT Γ-point phonons, permittivity and Born charges with their ground state (30 atoms, 24 k-points): 25 min on 16 vCPUs (Intel Xeon).", "pydefect, finite-size charge corrections, 87 runs: 1 to 5 s each on 4 vCPUs, summing to 3.7 min.", "Its runs, timed or not, include those on the perfect crystal, and any on an element, but not those behind its hull of competing phases."]}}